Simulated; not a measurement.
{"formula": "Na6OsO6", "space_group": "R-3", "property": "effective masses", "method": {"name": "r²SCAN without spin–orbit coupling or phonons, as the bare bands' conductivity masses, averaged over each edge's carriers at 300 K", "program": "The DFT code and BoltzTraP2 26.3.1"}, "notes": ["A carrier's mass is the harmonic mean over directions.", "The distance to the next band is the least at one k-point, among the states within 0.1 eV of the edge.", "The masses are averaged over magnetic domains.", "Spin–orbit coupling on its heavy atoms can change the masses markedly.", "The moments are held in their order, which a real crystal may have lost at 300 K. Another order, even of nearly the same energy, can halve or double a heavy mass.", "The remaining notes are on the crystal's structure and ground state.", "The magnetic orders were compared without spin–orbit coupling, which is strong on Os, and can change which is lowest.", "r²SCAN can choose the wrong magnetic order, or give one to a crystal that really has none."], "caution": "Some of these results are doubtful; see the notes after them.", "values": {"electron_mass_mₑ": 11, "electron_masses_by_direction_mₑ": {"in the ab plane": 9.6, "along c": 13}, "electron_density_of_states_mass_mₑ": 11, "effective_density_of_conduction_states_at_300_K_per_cm3": 9.5e+20, "distance_to_the_next_conduction_band_of_its_spin_eV": 0.54, "hole_mass_mₑ": 8.8, "hole_masses_by_direction_mₑ": {"in the ab plane": 8.1, "along c": 10}, "hole_density_of_states_mass_mₑ": 11, "effective_density_of_valence_states_at_300_K_per_cm3": 9.3e+20, "distance_to_the_next_valence_band_of_its_spin_eV": 0.01}, "structure": {"cell": {"a": 8.82, "c": 7.362}, "sites": [["Na", "18f", 0.0471, 0.2609, 0.6695], ["Os", "3a", 0, 0, 0], ["O", "18f", 0.0447, 0.1978, 0.1549]], "relaxed_in": "r²SCAN", "starting_structure": "a calculated one, made by putting other elements into a structure from the Materials Project or the Crystallography Open Database and relaxing it with the learned potential PET-OMat"}, "ground_state": {"method": "r²SCAN", "program": "dft", "energy_above_hull_meV_per_atom": 0, "magnetic_order": "antiferromagnetic"}, "notes_on_the_results": {"notes": ["The gap of these bands, 0.25 eV, is well under HSE06's, 1.48, but HSE06 can overstate the gaps of such compounds, so either may be the nearer.", "The real crystal may be a metal, without these band edges.", "The magnetic cell is twice as large as the crystal's primitive cell. That folds the bands, so the next band can be the same one, brought from another wavevector.", "The remaining notes are on the crystal's structure and ground state.", "In its magnetic order, a distortion strains the crystal by up to 0.4% and shifts atoms by up to 0.03 Å, which is averaged out in the structure that is given.", "Without a U, the gap in r²SCAN of a compound with moments on an open d shell can be several times too narrow."], "on_the_method": {"known_error": "We have no test on magnets or on bands as narrow as its electrons' and holes', whose masses depend strongly on the functional, and whose real carriers often hop as small polarons."}}, "run_times": {"this_property": ["r²SCAN single point with band energies, 6 runs (26 atoms, 140 k-points, spin-polarised): from 13 s (bands at 2 k-points) to 1.9 min (bands at 320 k-points) on 16 vCPUs, summing to 5.7 min.", "BoltzTraP2, band interpolation and Boltzmann transport (26 atoms, 6 bands, 368 irreducible k-points): 9 s on 4 vCPUs (AMD EPYC).", "Together these used 91 vCPU-minutes."]}}